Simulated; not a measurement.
{"formula": "Ta3Fe2Ru", "space_group": "P4/mmm", "property": "Mössbauer parameters", "of": {"nucleus": "99Ru"}, "method": {"name": "r²SCAN", "program": "dft", "known_error": "In our tests its isomer shifts missed 11 measured ones by 0.06 mm/s on average, of a range of 1.9."}, "notes": ["The parameters are for atoms at rest. Velocities are for the γ ray of 89.4 keV. The coupling is eQVzz, for the excited level's tabulated quadrupole moment Q of +231 mb (Stone, IAEA, INDC(NDS)-0833, 2021).", "The hyperfine field rests on the calculated magnetic order, leaves out its orbital and dipolar parts, which can be as large, and isn't given as a value. In our tests on two oxides, with parallel spins, it was 0.9 and 2.9 times the measured one.", "The isomer shift is against Ru metal, from the density at the nucleus by a straight line that is fitted to the measured shifts of 11 sites. Four of those are complex ions, which we calculated in salts of our own choice. We haven't compared this nucleus's calculated couplings with measured ones.", "Spin–orbit coupling is left out, which can move the gradients at and beside Ta. In our tests it moved some heavy elements' by next to nothing, and Bi's in Bi₂Se₃ by over half.", "The gradients are those of the magnetic state, whose order, uneven filling of the orbitals or slight distortion can give a site a gradient or an asymmetry that the structure's symmetry forbids.", "The remaining notes are on the crystal's structure and ground state.", "r²SCAN puts the magnetic metals Cr, Fe and Co too low in energy beside many of their compounds, so one that has been made can seem unstable, most of all where that element is among its competing phases.", "r²SCAN can give a metal moments that are too large, or that the real one lacks, and can choose the wrong order."], "values": {"sites": {"Ru": {"isomer_shift_mm_per_s": 0.03, "quadrupole_coupling_mm_per_s": -0.09, "Vzz_1e21_V_per_m2": -1.19, "asymmetry": 0, "Vzz_axis": "along c", "contact_hyperfine_field_T": null}}}, "structure": {"cell": {"a": 3.087, "c": 9.356}, "sites": [["Ta", "1a", 0, 0, 0], ["Ta", "2g", 0, 0, 0.324], ["Fe", "2h", 0.5, 0.5, 0.1679], ["Ru", "1d", 0.5, 0.5, 0.5]], "relaxed_in": "r²SCAN", "starting_structure": "a calculated one from the Alexandria database"}, "ground_state": {"method": "r²SCAN", "program": "dft", "energy_above_hull_meV_per_atom": 26, "magnetic_order": "ferromagnetic"}, "notes_on_the_results": {"notes": ["At Ru the calculation gives a contact hyperfine field of −0.7 T, counted as positive along the crystal's net spin moment.", "By Löwdin's projections, Ru's d orbitals hold 7.34 electrons, and dxy + dx²−y² − (dxz + dyz)/2 − dz² is +0.05, with z along the axis of Vzz. These counts move charge from anions to cations, so they compare only between sites with like neighbours, and to about 0.03 electron. A positive imbalance makes Vzz more positive, but uneven p orbitals, which aren't counted, often outweigh it."]}, "run_times": {"this_property": ["r²SCAN single point with electric field gradients, 2 runs (6 atoms, spin-polarised): 50 s (4,332 k-points) and 66 s (2,250 k-points) on 16 vCPUs (Intel Xeon).", "r²SCAN single point (6 atoms, 1,024 k-points, spin-polarised): 45 s on 4 vCPUs (Intel Xeon).", "Together these used 34 vCPU-minutes."]}}